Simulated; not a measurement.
{"series": "A molecule breaks one of a surface atom's bonds (the proton's relay: none; the surface: Si(100)-(2×1), with one F on each dimer atom; the site: 1; the bond: to *Si (a back bond); the atom's end groups: F; the atom's bonds to the solid: 3)", "what_changes": "the etchant", "about": "These values are gathered from the members' own records, and the series may have further members that aren't given here. A pair of members is compared in the methods that have both. The methods disagree on it if two put it in opposite orders, each by more than any stated margin, and it's otherwise too close to tell if one is within that margin. Signs are counted likewise. A percentage is null where the mean size is within the margin. Agreement between methods doesn't show that they're right.", "quantities": [{"quantity": "the barrier from the lowest earlier minimum on the surface to the saddle, in eV", "methods_and_checks": ["Plane-wave PAW DFT on slabs in VASP 6.6.1, with no zero-point terms. A learned potential proposed the structures, r²SCAN+rVV10 converged them, and any other method is a single point on those. Where 17 saddles from the same search were set against experiments, mostly for small molecules on silicon and metals, r²SCAN+rVV10's energy from the gas was off by 0.38 eV on average (70% of their mean size), and too low in 16. Against seven measured activation energies of eliminations from silanes, halodisilanes and germanes in the gas, r²SCAN+rVV10 with zero-point terms was off by 0.18 eV on average (8%), and missed our mark on the changes between like reactions (0.28 eV off, or about 100% of their mean size). On those molecules ωB97M-V (7%) and CCSD(T) (5%) met our marks. The highest step of one atom's removal didn't predict the measured activation energies of eight whole etches of Si and SiO₂, and missed our mark. Three of those, all by halogens or their atoms, had a stage for which no path to a stable product was found, and the other five were off by 0.8 eV on average (about 80%). These checks, and any counts of repeated searches, are from calculations in our DFT code, another code. The quickest 26 of 28 steps that were searched afresh in both codes had the same sort of outcome, though in one a search found only a part of the path. Their r²SCAN+rVV10 barriers and other energies differed by a mean 0.018 eV (under 2%), and by at most 0.05 eV but for two reaction energies (0.13 and 0.28 eV), whose searches probably found different products. The other 2 weren't compared. RPBE has no dispersion term, so can put a state that dispersion binds, as it does a large adsorbed molecule, far too high. The methods' agreement is therefore also counted without it. A value “on a cluster” is a hybrid's on the slab, corrected to the named method on a cluster that is cut from it, and so isn't independent of that hybrid's."], "members": [{"member": "ClF", "note": "Its own record lists a doubt.", "r²SCAN+rVV10": 0.39, "HSE06-D3(BJ)": 0.7, "rev-vdW-DF2": 0.24, "RPBE": 0.47, "ωB97M-V on a cluster": 0.98}, {"member": "FNO", "note": "Other bonds changed too, so its value isn't this step's."}, {"member": "NF₃", "note": "Its own record lists a doubt.", "r²SCAN+rVV10": 0.5, "HSE06-D3(BJ)": 0.87, "rev-vdW-DF2": 0.31, "RPBE": 0.51}], "agreement": {"margin": 0.03, "all methods but RPBE and ωB97M-V on a cluster": {"on_each_member's_sign": {"agree": 2, "disagree": 0}, "on_each_pair's_order": {"agree": 1, "disagree": 0}}, "all methods": {"on_each_member's_sign": {"agree": 2, "disagree": 0}, "on_each_pair's_order": {"agree": 1, "disagree": 0}}, "HSE06-D3(BJ) against r²SCAN+rVV10": {"on_each_member's_sign": {"agree": 2, "disagree": 0}, "on_each_pair's_order": {"agree": 1, "disagree": 0}, "mean_difference": 0.34, "mean_absolute_difference_as_percent_of_the_mean_size": 76.4, "mean_absolute_difference_in_changes_between_members_as_percent_of_their_mean_size": 54.5}, "rev-vdW-DF2 against r²SCAN+rVV10": {"on_each_member's_sign": {"agree": 2, "disagree": 0}, "on_each_pair's_order": {"agree": 1, "disagree": 0}, "mean_difference": -0.17, "mean_absolute_difference_as_percent_of_the_mean_size": 38.2, "mean_absolute_difference_in_changes_between_members_as_percent_of_their_mean_size": 36.4}, "RPBE against r²SCAN+rVV10": {"on_each_member's_sign": {"agree": 2, "disagree": 0}, "on_each_pair's_order": {"agree": 1, "disagree": 0}, "mean_difference": 0.045, "mean_absolute_difference_as_percent_of_the_mean_size": 10.1, "mean_absolute_difference_in_changes_between_members_as_percent_of_their_mean_size": 63.6}}}, {"quantity": "the largest rise on the whole way from the reactants to the products, any desorption included, in eV", "methods_and_checks": ["Plane-wave PAW DFT on slabs in VASP 6.6.1, with no zero-point terms. A learned potential proposed the structures, r²SCAN+rVV10 converged them, and any other method is a single point on those. Where 17 saddles from the same search were set against experiments, mostly for small molecules on silicon and metals, r²SCAN+rVV10's energy from the gas was off by 0.38 eV on average (70% of their mean size), and too low in 16. Against seven measured activation energies of eliminations from silanes, halodisilanes and germanes in the gas, r²SCAN+rVV10 with zero-point terms was off by 0.18 eV on average (8%), and missed our mark on the changes between like reactions (0.28 eV off, or about 100% of their mean size). On those molecules ωB97M-V (7%) and CCSD(T) (5%) met our marks. The highest step of one atom's removal didn't predict the measured activation energies of eight whole etches of Si and SiO₂, and missed our mark. Three of those, all by halogens or their atoms, had a stage for which no path to a stable product was found, and the other five were off by 0.8 eV on average (about 80%). These checks, and any counts of repeated searches, are from calculations in our DFT code, another code. The quickest 26 of 28 steps that were searched afresh in both codes had the same sort of outcome, though in one a search found only a part of the path. Their r²SCAN+rVV10 barriers and other energies differed by a mean 0.018 eV (under 2%), and by at most 0.05 eV but for two reaction energies (0.13 and 0.28 eV), whose searches probably found different products. The other 2 weren't compared. RPBE has no dispersion term, so can put a state that dispersion binds, as it does a large adsorbed molecule, far too high. The methods' agreement is therefore also counted without it. A value “on a cluster” is a hybrid's on the slab, corrected to the named method on a cluster that is cut from it, and so isn't independent of that hybrid's."], "members": [{"member": "ClF", "note": "Its own record lists a doubt.", "r²SCAN+rVV10": 0.39, "HSE06-D3(BJ)": 0.7, "rev-vdW-DF2": 0.24, "RPBE": 0.65, "ωB97M-V on a cluster": 0.98}, {"member": "FNO", "note": "Other bonds changed too, so its value isn't this step's."}, {"member": "NF₃", "note": "Its own record lists a doubt.", "r²SCAN+rVV10": 0.5, "HSE06-D3(BJ)": 0.87, "rev-vdW-DF2": 0.31, "RPBE": 0.77}], "agreement": {"margin": 0.03, "all methods but RPBE and ωB97M-V on a cluster": {"on_each_member's_sign": {"agree": 2, "disagree": 0}, "on_each_pair's_order": {"agree": 1, "disagree": 0}}, "all methods": {"on_each_member's_sign": {"agree": 2, "disagree": 0}, "on_each_pair's_order": {"agree": 1, "disagree": 0}}, "HSE06-D3(BJ) against r²SCAN+rVV10": {"on_each_member's_sign": {"agree": 2, "disagree": 0}, "on_each_pair's_order": {"agree": 1, "disagree": 0}, "mean_difference": 0.34, "mean_absolute_difference_as_percent_of_the_mean_size": 76.4, "mean_absolute_difference_in_changes_between_members_as_percent_of_their_mean_size": 54.5}, "rev-vdW-DF2 against r²SCAN+rVV10": {"on_each_member's_sign": {"agree": 2, "disagree": 0}, "on_each_pair's_order": {"agree": 1, "disagree": 0}, "mean_difference": -0.17, "mean_absolute_difference_as_percent_of_the_mean_size": 38.2, "mean_absolute_difference_in_changes_between_members_as_percent_of_their_mean_size": 36.4}, "RPBE against r²SCAN+rVV10": {"on_each_member's_sign": {"agree": 2, "disagree": 0}, "on_each_pair's_order": {"agree": 1, "disagree": 0}, "mean_difference": 0.265, "mean_absolute_difference_as_percent_of_the_mean_size": 59.6, "mean_absolute_difference_in_changes_between_members_as_percent_of_their_mean_size": 9.1}}}, {"quantity": "the saddle's energy from the gas, in eV", "methods_and_checks": ["Plane-wave PAW DFT on slabs in VASP 6.6.1, with no zero-point terms. A learned potential proposed the structures, r²SCAN+rVV10 converged them, and any other method is a single point on those. Where 17 saddles from the same search were set against experiments, mostly for small molecules on silicon and metals, r²SCAN+rVV10's energy from the gas was off by 0.38 eV on average (70% of their mean size), and too low in 16. Against seven measured activation energies of eliminations from silanes, halodisilanes and germanes in the gas, r²SCAN+rVV10 with zero-point terms was off by 0.18 eV on average (8%), and missed our mark on the changes between like reactions (0.28 eV off, or about 100% of their mean size). On those molecules ωB97M-V (7%) and CCSD(T) (5%) met our marks. The highest step of one atom's removal didn't predict the measured activation energies of eight whole etches of Si and SiO₂, and missed our mark. Three of those, all by halogens or their atoms, had a stage for which no path to a stable product was found, and the other five were off by 0.8 eV on average (about 80%). These checks, and any counts of repeated searches, are from calculations in our DFT code, another code. The quickest 26 of 28 steps that were searched afresh in both codes had the same sort of outcome, though in one a search found only a part of the path. Their r²SCAN+rVV10 barriers and other energies differed by a mean 0.018 eV (under 2%), and by at most 0.05 eV but for two reaction energies (0.13 and 0.28 eV), whose searches probably found different products. The other 2 weren't compared. RPBE has no dispersion term, so can put a state that dispersion binds, as it does a large adsorbed molecule, far too high. The methods' agreement is therefore also counted without it. A value “on a cluster” is a hybrid's on the slab, corrected to the named method on a cluster that is cut from it, and so isn't independent of that hybrid's."]}, {"quantity": "the adsorption energy, in eV", "methods_and_checks": ["Plane-wave PAW DFT on slabs in VASP 6.6.1, with no zero-point terms. A learned potential proposed the structures, r²SCAN+rVV10 converged them, and any other method is a single point on those. Where 17 saddles from the same search were set against experiments, mostly for small molecules on silicon and metals, r²SCAN+rVV10's energy from the gas was off by 0.38 eV on average (70% of their mean size), and too low in 16. Against seven measured activation energies of eliminations from silanes, halodisilanes and germanes in the gas, r²SCAN+rVV10 with zero-point terms was off by 0.18 eV on average (8%), and missed our mark on the changes between like reactions (0.28 eV off, or about 100% of their mean size). On those molecules ωB97M-V (7%) and CCSD(T) (5%) met our marks. The highest step of one atom's removal didn't predict the measured activation energies of eight whole etches of Si and SiO₂, and missed our mark. Three of those, all by halogens or their atoms, had a stage for which no path to a stable product was found, and the other five were off by 0.8 eV on average (about 80%). These checks, and any counts of repeated searches, are from calculations in our DFT code, another code. The quickest 26 of 28 steps that were searched afresh in both codes had the same sort of outcome, though in one a search found only a part of the path. Their r²SCAN+rVV10 barriers and other energies differed by a mean 0.018 eV (under 2%), and by at most 0.05 eV but for two reaction energies (0.13 and 0.28 eV), whose searches probably found different products. The other 2 weren't compared. RPBE has no dispersion term, so can put a state that dispersion binds, as it does a large adsorbed molecule, far too high. The methods' agreement is therefore also counted without it. A value “on a cluster” is a hybrid's on the slab, corrected to the named method on a cluster that is cut from it, and so isn't independent of that hybrid's."]}, {"quantity": "the reaction energy, in eV"}]}